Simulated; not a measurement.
{"property": "binding of a point defect to a dislocation", "host": "AlP", "host_structure": "zinc-blende", "dislocation": "30° Shockley partial", "burgers_vector": "1/6⟨112⟩, 2.24 Å long", "line": "⟨110⟩", "glide_plane": "{111}", "core": "Al core", "form": "glide set, with its core atoms paired along the line", "defect": "In in place of Al", "series": ["Substitutes for Al, and its vacancy, at the 30° Shockley partial (Al core) in AlP, by defect", "In in place of Al at the dislocations of AlP, by dislocation"], "definition": "The defect's energy in the perfect crystal less that at its best place found at the core, each over the same cell without it, so that a positive value means attraction. The defect is defined by the atoms added and removed, and may take any shape. The main value has the Fermi level 55% of the way up each method's own gap, which is about as near to the middle as the clean cores stay neutral in HSE06, and on each side the charge that HSE06 makes stable there, among those found. The cores' own bands keep their filling.", "cell": "A periodic cell of 576 atoms, 15.5 Å long along the line, has two straight dislocations of opposite sign, joined by a ribbon of intrinsic stacking fault. Each lies 19 Å from the nearest other, and the cell was strained to cancel its mean stress, except along the line. The two cores are chemically unlike, and can carry opposite charges, which shifts each one's electrostatic potential. One dislocation takes the defect.", "method": "Plane-wave PAW DFT in our DFT code, at 0 K, with no vibrations or spin–orbit coupling. Every run has a cutoff of 330 eV (the middle of its fade, and below the program's default for many elements) and Gaussian smearing of 0.01 eV. r²SCAN relaxed the structures, at its own lattice. The values in HSE06 and a dielectric-dependent r²SCAN hybrid (13.6% exact exchange, which is 1/ε∞ in r²SCAN) are single points on those. Each supercell's energy follows our DFT code's search for lower electronic states, magnetic ones included. The reference is a perfect supercell of 576 atoms with the same length along the line. Forces are under 0.02 eV/Å, at the k-point (¼, ¼, ¼). Charged cells have Kumagai and Oba's correction, with r²SCAN's static permittivity (a mean of 9.5), and the two cells are aligned by the potential at the atoms farthest from the cores. A charge counts only where our own test finds its carriers bound to the defect, and not spread through the cell or along a core. A carrier that only a hybrid's own relaxation would trap is missed.", "search": "At the core the learned potential PET-MAD made 62 relaxations, from unlike sites and from random leaps. At each charge of the main search another learned potential relaxed 42 starts. DFT relaxed 21 structures: the lowest of those and some sites picked for their strain or bonding, and at other charges its own lowest and some with a bond opened. The perfect crystal was searched likewise, with 4 in DFT.", "known_errors": "This kind of calculation missed its small check against measurements. In Si, r²SCAN binds neutral O 44% and neutral B 90% more strongly than measured, and neutral Au 53% more weakly, though measurements average over sites. A weaker check of sites, mostly against images of nitride alloys, passed with 9 of 10: in eight cases in GaN, AlN and diamond (four from one experiment) r²SCAN puts the solute on the observed side of the core, as its size alone would, and in GaN it picks the dislocation that gathers more Al, but not the one that gathers more Mg. Binding energies in other hosts, and the charge levels, are unchecked. In 15 repeats, a cell with 1.8 times the atoms changed r²SCAN's binding by 0.025 eV (3%) on average, and by up to 0.08 eV (20%) for a charged dopant in GaAs. In 5, a longer line changed it by 0.016 eV (1%) on average. In 29 random cases, two searches from different seeds, one twice as wide and neither with exchanges of atoms, gave main values within 0.05 eV in 25. For a vacancy and an interstitial in SiC they differed by 0.6 and 0.7 eV (19 and 66%). In 6 cases the energy at some charge differed by over 0.1 eV, so the other charges and the levels are less sure. On 67 bindings in 14 semiconductors, r²SCAN in VASP differed by 0.024 eV (2%) on average, and at most by 0.18 eV (43%), for Cu in InP. That leaves out five in which VASP ended in another spin state, and those in which it gave no value. In 58 tests of r²SCAN, PBEsol and RPBE on small cells, these settings gave forces within 0.5% of those at 600 eV with the default cores.", "doubts": ["Some of these results are doubtful; see the notes after them."], "charge": {"at_the_core": 0, "in_the_perfect_crystal": 0}, "binding_energy_eV": {"r²SCAN": 0.25, "HSE06": 0.22, "dielectric-dependent r²SCAN hybrid": 0.25}, "agreement": "All find attraction. They span 0.03 eV, or 12% of their mean size.", "by_charge": {"+3": {"r²SCAN at the core": "3 P at 2.44–2.45 Å, 1.0 μB, but not stable while the clean core is neutral, so the core itself may hold these carriers", "r²SCAN in the perfect crystal": "not calculated"}, "+2": {"r²SCAN at the core": "3 P at 2.44–2.46 Å, 0.0 μB, but not stable while the clean core is neutral, so the core itself may hold these carriers", "r²SCAN in the perfect crystal": "leaves holes in a band"}, "+1": {"r²SCAN at the core": "3 P + 1 Al at 2.51–2.66 Å, 1.0 μB, but not stable while the clean core is neutral, so the core itself may hold these carriers", "r²SCAN in the perfect crystal": "not calculated"}, "0": {"r²SCAN at the core": "3 P + 1 Al at 2.51–2.65 Å, 0.0 μB", "r²SCAN in the perfect crystal": "4 P at 2.52 Å, 0.0 μB", "binding_eV": {"r²SCAN": 0.25, "HSE06": 0.22}}, "−2": {"r²SCAN at the core": "changes the other dislocation's bonds, probably by passing carriers to it", "r²SCAN in the perfect crystal": "leaves electrons in a band"}}, "charge_levels": {"about": "Transitions between the charges that count, in eV above the perfect crystal's valence edge, so with no shallow, hydrogen-like ones. HSE06 has only the charges that r²SCAN makes stable, or nearly so, in or near its gap, at the core or in the crystal. The core's are given only within the window in which the clean core stays neutral, as judged by the clean array's bands and by opening a bond to trap two carriers. Here it's narrowed by a deeper trap, which separate runs found by relaxing a guest's charged form without the guest.", "r²SCAN": {"crystal's_gap": 1.92, "in_the_perfect_crystal": "none found", "window": [1.04, 1.85], "at_the_core": "none found", "binding_eV_with_the_Fermi_level_at_the_window's_ends": [0.26, 0.25]}, "HSE06": {"crystal's_gap": 2.28, "in_the_perfect_crystal": "none found", "window": [1.26, 2.28], "at_the_core": "none found", "binding_eV_with_the_Fermi_level_at_the_window's_ends": [0.22, 0.22]}}, "by_place": {"about": "r²SCAN's binding at each unlike place that it relaxed, with the charge 0 there and in the perfect crystal.", "columns": ["x from the core's middle (Å)", "y", "the clean site's volume (% over the crystal's)", "nearest atoms", "binding (eV)"], "rows": [[0.2, 0.6, 3.0, "3 P + 1 Al at 2.51–2.65 Å", 0.25], [0.1, 0.6, 4.0, "3 P + 1 Al at 2.50–2.66 Å", 0.23], [0.1, 0.6, 3.0, "3 P + 1 Al at 2.50–2.66 Å", 0.22], [1.8, -2.8, 4.5, "4 P at 2.54–2.57 Å", 0.18], [-9.5, -9.2, 0.1, "4 P at 2.52 Å", 0.01, "between the dislocations"], [-1.0, 3.6, -4.9, "4 P at 2.49–2.52 Å", -0.15]]}, "structures_in_r²SCAN": {"about": "Of the main states. Atoms are given in Å from the guest, with z along the line, and at the core y normal to {111}. The crystal's nearest neighbours are 2.37 Å apart. A Löwdin charge depends on its basis, and suits only a comparison of the two places.", "clean_core": {"period_ang": 7.75, "in_7.75_ang_of_line": {"rings_of_3_4_5_or_7_atoms": {"5": 3}, "atoms_without_their_four_usual_neighbours": {"Al bonded to 1 Al and 3 P": 2}}, "shortest_and_longest_bonds_ang": {"Al–P": [2.32, 2.46], "Al–Al": [2.59, 2.59]}, "least_and_greatest_bond_angle_deg": [87, 127]}, "at_the_core": {"ang_from_the_core's_middle": 0.6, "side": "the extra half-plane's (compressed)", "clean_site's_Voronoi_volume_percent_over_the_crystal's": 3.0, "clean_site's_neighbours": {"Al": 1, "P": 3}, "electron's_potential_energy_at_the_clean_site_over_the_far_atoms'_eV": 0.91, "nearest_atoms": "3 P + 1 Al at 2.51–2.65 Å", "ang_off_its_site": 0.09, "host_atoms_that_moved_over_0.3_bonds": 0, "Lowdin_charge_e": 0.13, "moment_added_to_the_cell_muB": 0.0, "atoms": ["In 0.00 0.00 0.00", "P 2.22 -1.12 0.38", "P -0.01 2.40 0.80", "P -2.07 -1.02 1.10", "Al -0.08 0.03 -2.65", "Al -3.21 -0.25 -0.86", "Al -1.12 3.09 -1.13", "Al 3.15 -0.25 -1.59", "P -2.15 -1.03 -2.84", "Al 2.21 3.03 0.61", "Al 1.75 -3.40 -0.02", "P -0.06 2.33 -3.11", "Al 3.09 -0.20 2.37", "P -3.29 2.14 -0.99", "Al -1.80 -3.34 1.43", "P 1.89 -0.99 -3.52", "P 3.25 2.14 -1.36", "P -0.56 -4.07 -0.44", "Al -1.15 3.05 2.73"]}, "in_the_perfect_crystal": {"nearest_atoms": "4 P at 2.52 Å", "ang_off_its_site": 0.0, "host_atoms_that_moved_over_0.3_bonds": 0, "Lowdin_charge_e": 0.32, "moment_added_to_the_cell_muB": 0.0, "relaxation_volume_from_the_cell's_pressure_ang3": 8.9, "atoms": ["In 0.00 0.00 0.00", "P 1.19 -0.84 2.05", "P 1.19 -0.84 -2.05", "P 0.00 2.52 0.00", "P -2.37 -0.84 0.00", "Al 0.00 0.00 3.91", "Al 0.00 0.00 -3.91", "Al 2.26 3.20 0.00", "Al -3.39 0.00 1.95", "Al -1.13 3.20 1.95", "Al 3.39 0.00 1.96", "Al 3.39 0.00 -1.96", "Al -1.13 3.20 -1.95", "Al -2.26 -3.19 0.00", "Al -3.39 0.00 -1.95", "Al 1.13 -3.20 1.96", "Al 1.13 -3.19 -1.96"]}}, "notes_on_the_results": {"doubts": ["In HSE06 the clean cell would itself take up charge at that Fermi level, so the neutral line isn't the true reference there."]}, "run_times": ["r²SCAN relaxation of the host alone in the dipole's cell, with a search for lower electronic states, in our DFT code (576 atoms): 26 s on one H100.", "a search of a defect's sites and shapes, with the learned potential PET-MAD, 2 runs (576 atoms): 204 to 307 s each on 16 vCPUs (AMD EPYC 9755).", "r²SCAN relaxation of the defect in the dipole's cell, with a search for lower electronic states, in our DFT code, 21 runs (576 atoms): 26 to 66 s each on one H100.", "relaxations with a learned potential, and not DFT, 8 runs (576 atoms): 3 to 8 s each on one shared H100.", "r²SCAN relaxation of the host after the guest has left, in the dipole's cell, with a search for lower electronic states, in our DFT code, 2 runs (576 atoms): 34 to 36 s each on one H100.", "HSE06 single point of the defect in the dipole's cell, with a search for lower electronic states, in our DFT code, 5 runs (576 atoms): 46 to 55 s each on one H100.", "HSE06 single point of the host alone in the dipole's cell, with a search for lower electronic states, in our DFT code (576 atoms): 45 s on one H100.", "r²SCAN relaxation of carriers that the clean core traps, in the dipole's cell, with a search for lower electronic states, in our DFT code, 2 runs (576 atoms): 24 to 43 s each on one H100.", "HSE06 single point of carriers that the clean core traps, in the dipole's cell, with a search for lower electronic states, in our DFT code (576 atoms): 45 s on one H100.", "dielectric-dependent r²SCAN hybrid single point of the defect in the dipole's cell, with a search for lower electronic states, in our DFT code (576 atoms): 75 s on one H100.", "dielectric-dependent r²SCAN hybrid single point of the host alone in the dipole's cell, with a search for lower electronic states, in our DFT code (576 atoms): 65 s on one H100.", "r²SCAN relaxation of the host alone in the perfect supercell, with a search for lower electronic states, in our DFT code (576 atoms): 24 s on one H100.", "r²SCAN relaxation of the defect in the perfect supercell, with a search for lower electronic states, in our DFT code, 4 runs (576 atoms): 25 to 41 s each on one H100.", "HSE06 single point of the defect in the perfect supercell, with a search for lower electronic states, in our DFT code (576 atoms): 49 s on one H100.", "HSE06 single point of the host alone in the perfect supercell, with a search for lower electronic states, in our DFT code (576 atoms): 44 s on one H100.", "dielectric-dependent r²SCAN hybrid single point of the defect in the perfect supercell, with a search for lower electronic states, in our DFT code (576 atoms): 75 s on one H100.", "dielectric-dependent r²SCAN hybrid single point of the host alone in the perfect supercell, with a search for lower electronic states, in our DFT code (576 atoms): 68 s on one H100."]}